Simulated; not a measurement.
{"series": "Se on Te in 2H-MoTe₂", "what_changes": "the dopant's concentration, and with it the shape of its ordered array", "about": "These values are gathered from the members' own records, and the series may have further members that aren't given here. A pair of members is compared in the methods that have both. The methods disagree on it if two put it in opposite orders, each by more than any stated margin, and it's otherwise too close to tell if one is within that margin. Signs are counted likewise. A percentage is null where the mean size is within the margin. Agreement between methods doesn't show that they're right.", "quantities": [{"quantity": "free electrons for each dopant, with holes negative", "methods_and_checks": ["Plane-wave PAW calculations in VASP 6.6.1 (our patched build) of ordered supercells with the undoped lattice, on r²SCAN's structures (with rVV10 in a layered host), with no spin–orbit coupling. Our own script unfolds their bands onto the host's."], "members": [{"member": "1% of the Te sites (2.6×10²⁰ cm⁻³)", "r²SCAN": 0.0, "TASK": 0.0, "LAK": 0.0}, {"member": "2.08% of the Te sites (5.4×10²⁰ cm⁻³)", "HSE06": 0.0, "r²SCAN": 0.0, "TASK": 0.0, "LAK": 0.0}, {"member": "6.25% of the Te sites (1.6×10²¹ cm⁻³)", "note": "In TASK a band edge isn't well defined.", "HSE06": 0.0, "r²SCAN": 0.0, "TASK": 0.0, "LAK": 0.0}], "agreement": {"margin": 0.15, "all methods": {"on_each_member's_sign": {"agree": 0, "disagree": 0, "too_close_to_tell": 3}, "on_each_pair's_order": {"agree": 0, "disagree": 0, "too_close_to_tell": 3}}, "TASK against r²SCAN": {"on_each_member's_sign": {"agree": 0, "disagree": 0, "too_close_to_tell": 3}, "on_each_pair's_order": {"agree": 0, "disagree": 0, "too_close_to_tell": 3}, "mean_difference": 0.0, "mean_absolute_difference_as_percent_of_the_mean_size": null, "mean_absolute_difference_in_changes_between_members_as_percent_of_their_mean_size": null}, "LAK against r²SCAN": {"on_each_member's_sign": {"agree": 0, "disagree": 0, "too_close_to_tell": 3}, "on_each_pair's_order": {"agree": 0, "disagree": 0, "too_close_to_tell": 3}, "mean_difference": 0.0, "mean_absolute_difference_as_percent_of_the_mean_size": null, "mean_absolute_difference_in_changes_between_members_as_percent_of_their_mean_size": null}, "HSE06 against r²SCAN": {"on_each_member's_sign": {"agree": 0, "disagree": 0, "too_close_to_tell": 2}, "on_each_pair's_order": {"agree": 0, "disagree": 0, "too_close_to_tell": 1}, "mean_difference": 0.0, "mean_absolute_difference_as_percent_of_the_mean_size": null, "mean_absolute_difference_in_changes_between_members_as_percent_of_their_mean_size": null}}}, {"quantity": "the gap between the cell's own filled and empty bands, at the undoped lattice, in eV", "methods_and_checks": ["Plane-wave PAW calculations in VASP 6.6.1 (our patched build) of ordered supercells with the undoped lattice, on r²SCAN's structures (with rVV10 in a layered host), with no spin–orbit coupling. Our own script unfolds their bands onto the host's. It's over the k-points that were run, and counts the dopant's own bands. It's negative where they overlap, and isn't given where the carriers are clearly free or a band is partly filled."], "members": [{"member": "1% of the Te sites (2.6×10²⁰ cm⁻³)", "r²SCAN": 0.869, "TASK": 1.079, "LAK": 0.93}, {"member": "2.08% of the Te sites (5.4×10²⁰ cm⁻³)", "HSE06": 1.184, "r²SCAN": 0.878, "TASK": 1.072, "LAK": 0.941}, {"member": "6.25% of the Te sites (1.6×10²¹ cm⁻³)", "note": "In TASK a band edge isn't well defined.", "HSE06": 1.176, "r²SCAN": 0.863, "TASK": 0.97, "LAK": 0.927}], "agreement": {"margin": 0.01, "all methods": {"on_each_member's_sign": {"agree": 3, "disagree": 0}, "on_each_pair's_order": {"agree": 0, "disagree": 0, "too_close_to_tell": 3}}, "TASK against r²SCAN": {"on_each_member's_sign": {"agree": 3, "disagree": 0}, "on_each_pair's_order": {"agree": 1, "disagree": 0, "too_close_to_tell": 2}, "mean_difference": 0.17, "mean_absolute_difference_as_percent_of_the_mean_size": 19.6, "mean_absolute_difference_in_changes_between_members_as_percent_of_their_mean_size": 686.7}, "LAK against r²SCAN": {"on_each_member's_sign": {"agree": 3, "disagree": 0}, "on_each_pair's_order": {"agree": 1, "disagree": 0, "too_close_to_tell": 2}, "mean_difference": 0.0627, "mean_absolute_difference_as_percent_of_the_mean_size": 7.2, "mean_absolute_difference_in_changes_between_members_as_percent_of_their_mean_size": 20.0}, "HSE06 against r²SCAN": {"on_each_member's_sign": {"agree": 2, "disagree": 0}, "on_each_pair's_order": {"agree": 0, "disagree": 0, "too_close_to_tell": 1}, "mean_difference": 0.309, "mean_absolute_difference_as_percent_of_the_mean_size": 35.6, "mean_absolute_difference_in_changes_between_members_as_percent_of_their_mean_size": 46.7}}}, {"quantity": "the change in the gap between the host's band edges, at the undoped lattice, in eV", "methods_and_checks": ["Plane-wave PAW calculations in VASP 6.6.1 (our patched build) of ordered supercells with the undoped lattice, on r²SCAN's structures (with rVV10 in a layered host), with no spin–orbit coupling. Our own script unfolds their bands onto the host's. None of these functionals has the carriers' dynamical screening, which narrows a real doped crystal's gap, and only the hybrid has part of their exchange. The gap's narrowing by carriers missed our check: for Si in β-Ga₂O₃ and Zn in GaAs, HSE06 gave only about 12% of that inferred from measurements, and the meta-GGAs about 5%. For 11 isovalent dopants in tetrahedral hosts and In₂O₃, HSE06's change of gap, with the lattice free, always had the measured sign, and a median error of 0.02 eV, or 18% (15 to 34% in the meta-GGAs). It missed our check on the differences between one host's dopants. The array's shape matters. For 147 dopants in two shapes of cell, scaled to one concentration, r²SCAN's change of gap differed by a median of 0.012 eV (28% of it), and for one in ten by over 0.04 eV, or more than its own size. The edges are the host's own, at Γ and at 0.58 of the way from Γ to K, and each is the mean of any states that the dopant splits, at one k-point of the cell. Its own states, a split-off one or another valley may lie further into the gap."], "members": [{"member": "1% of the Te sites (2.6×10²⁰ cm⁻³)", "r²SCAN": 0.001, "TASK": 0.002, "LAK": 0.001}, {"member": "2.08% of the Te sites (5.4×10²⁰ cm⁻³)", "HSE06": 0.004, "r²SCAN": 0.001, "TASK": 0.001, "LAK": 0.0}, {"member": "6.25% of the Te sites (1.6×10²¹ cm⁻³)", "note": "In TASK a band edge isn't well defined.", "HSE06": -0.005, "r²SCAN": -0.015, "LAK": -0.015}], "agreement": {"margin": 0.01, "all methods": {"on_each_member's_sign": {"agree": 0, "disagree": 0, "too_close_to_tell": 3}, "on_each_pair's_order": {"agree": 1, "disagree": 0, "too_close_to_tell": 2}}, "LAK against r²SCAN": {"on_each_member's_sign": {"agree": 1, "disagree": 0, "too_close_to_tell": 2}, "on_each_pair's_order": {"agree": 2, "disagree": 0, "too_close_to_tell": 1}, "mean_difference": -0.000333, "mean_absolute_difference_as_percent_of_the_mean_size": null, "mean_absolute_difference_in_changes_between_members_as_percent_of_their_mean_size": 6.2}, "TASK against r²SCAN": {"on_each_member's_sign": {"agree": 0, "disagree": 0, "too_close_to_tell": 2}, "on_each_pair's_order": {"agree": 0, "disagree": 0, "too_close_to_tell": 1}, "mean_difference": 0.0005, "mean_absolute_difference_as_percent_of_the_mean_size": null, "mean_absolute_difference_in_changes_between_members_as_percent_of_their_mean_size": null}, "HSE06 against r²SCAN": {"on_each_member's_sign": {"agree": 0, "disagree": 0, "too_close_to_tell": 2}, "on_each_pair's_order": {"agree": 0, "disagree": 0, "too_close_to_tell": 1}, "mean_difference": 0.0065, "mean_absolute_difference_as_percent_of_the_mean_size": null, "mean_absolute_difference_in_changes_between_members_as_percent_of_their_mean_size": 43.7}}}, {"quantity": "the change in the gap once the lattice is free, in eV", "methods_and_checks": ["Plane-wave PAW calculations in VASP 6.6.1 (our patched build) of ordered supercells with the undoped lattice, on r²SCAN's structures (with rVV10 in a layered host), with no spin–orbit coupling. Our own script unfolds their bands onto the host's. None of these functionals has the carriers' dynamical screening, which narrows a real doped crystal's gap, and only the hybrid has part of their exchange. The gap's narrowing by carriers missed our check: for Si in β-Ga₂O₃ and Zn in GaAs, HSE06 gave only about 12% of that inferred from measurements, and the meta-GGAs about 5%. For 11 isovalent dopants in tetrahedral hosts and In₂O₃, HSE06's change of gap, with the lattice free, always had the measured sign, and a median error of 0.02 eV, or 18% (15 to 34% in the meta-GGAs). It missed our check on the differences between one host's dopants. The array's shape matters. For 147 dopants in two shapes of cell, scaled to one concentration, r²SCAN's change of gap differed by a median of 0.012 eV (28% of it), and for one in ten by over 0.04 eV, or more than its own size. The edges are the host's own, at Γ and at 0.58 of the way from Γ to K, and each is the mean of any states that the dopant splits, at one k-point of the cell. Its own states, a split-off one or another valley may lie further into the gap. To that is added the undoped host's change of gap, in r²SCAN+rVV10, under the strain that would free the doped cell."], "members": [{"member": "1% of the Te sites (2.6×10²⁰ cm⁻³)", "r²SCAN": 0.002, "TASK": 0.002, "LAK": 0.001}, {"member": "2.08% of the Te sites (5.4×10²⁰ cm⁻³)", "HSE06": 0.006, "r²SCAN": 0.002, "TASK": 0.002, "LAK": 0.001}, {"member": "6.25% of the Te sites (1.6×10²¹ cm⁻³)", "note": "In TASK a band edge isn't well defined.", "HSE06": -0.003, "r²SCAN": -0.013, "LAK": -0.013}], "agreement": {"margin": 0.01, "all methods": {"on_each_member's_sign": {"agree": 0, "disagree": 0, "too_close_to_tell": 3}, "on_each_pair's_order": {"agree": 1, "disagree": 0, "too_close_to_tell": 2}}, "LAK against r²SCAN": {"on_each_member's_sign": {"agree": 1, "disagree": 0, "too_close_to_tell": 2}, "on_each_pair's_order": {"agree": 2, "disagree": 0, "too_close_to_tell": 1}, "mean_difference": -0.000667, "mean_absolute_difference_as_percent_of_the_mean_size": null, "mean_absolute_difference_in_changes_between_members_as_percent_of_their_mean_size": null}, "TASK against r²SCAN": {"on_each_member's_sign": {"agree": 0, "disagree": 0, "too_close_to_tell": 2}, "on_each_pair's_order": {"agree": 0, "disagree": 0, "too_close_to_tell": 1}, "mean_difference": 0.0, "mean_absolute_difference_as_percent_of_the_mean_size": null, "mean_absolute_difference_in_changes_between_members_as_percent_of_their_mean_size": null}, "HSE06 against r²SCAN": {"on_each_member's_sign": {"agree": 0, "disagree": 0, "too_close_to_tell": 2}, "on_each_pair's_order": {"agree": 0, "disagree": 0, "too_close_to_tell": 1}, "mean_difference": 0.007, "mean_absolute_difference_as_percent_of_the_mean_size": null, "mean_absolute_difference_in_changes_between_members_as_percent_of_their_mean_size": 40.0}}}, {"quantity": "the lattice's mean linear strain over the dopants' density, in Å³", "methods_and_checks": ["r²SCAN+rVV10 in VASP 6.6.1 (our patched build): the stress of an ordered supercell, relaxed at the undoped lattice, over the host's stiffness. Against measured lattices, for 17 dopants in Si, Ge, diamond, GaAs, GaSb and two oxides, the median error in the strain over the dopants' density was 0.25 Å³, or 9%, with every sign right, which passed our check. In those oxides, Nb's in SrTiO₃ was 1% too large, and Sn's in In₂O₃ 37% too small. It has no layered host."], "members": [{"member": "1% of the Te sites (2.6×10²⁰ cm⁻³)", "r²SCAN+rVV10": -2.12}, {"member": "2.08% of the Te sites (5.4×10²⁰ cm⁻³)", "r²SCAN+rVV10": -2.12}, {"member": "6.25% of the Te sites (1.6×10²¹ cm⁻³)", "note": "In TASK a band edge isn't well defined.", "r²SCAN+rVV10": -2.23}]}, {"quantity": "the strain across c over the dopants' density, in Å³", "methods_and_checks": ["r²SCAN+rVV10 in VASP 6.6.1 (our patched build): the stress of an ordered supercell, relaxed at the undoped lattice, over the host's stiffness. Against measured lattices, for 17 dopants in Si, Ge, diamond, GaAs, GaSb and two oxides, the median error in the strain over the dopants' density was 0.25 Å³, or 9%, with every sign right, which passed our check. In those oxides, Nb's in SrTiO₃ was 1% too large, and Sn's in In₂O₃ 37% too small. It has no layered host."], "members": [{"member": "1% of the Te sites (2.6×10²⁰ cm⁻³)", "r²SCAN+rVV10": -2.75}, {"member": "2.08% of the Te sites (5.4×10²⁰ cm⁻³)", "r²SCAN+rVV10": -2.75}, {"member": "6.25% of the Te sites (1.6×10²¹ cm⁻³)", "note": "In TASK a band edge isn't well defined.", "r²SCAN+rVV10": -2.77}]}, {"quantity": "the strain along c over the dopants' density, in Å³", "methods_and_checks": ["r²SCAN+rVV10 in VASP 6.6.1 (our patched build): the stress of an ordered supercell, relaxed at the undoped lattice, over the host's stiffness. Against measured lattices, for 17 dopants in Si, Ge, diamond, GaAs, GaSb and two oxides, the median error in the strain over the dopants' density was 0.25 Å³, or 9%, with every sign right, which passed our check. In those oxides, Nb's in SrTiO₃ was 1% too large, and Sn's in In₂O₃ 37% too small. It has no layered host."], "members": [{"member": "1% of the Te sites (2.6×10²⁰ cm⁻³)", "r²SCAN+rVV10": -0.85}, {"member": "2.08% of the Te sites (5.4×10²⁰ cm⁻³)", "r²SCAN+rVV10": -0.86}, {"member": "6.25% of the Te sites (1.6×10²¹ cm⁻³)", "note": "In TASK a band edge isn't well defined.", "r²SCAN+rVV10": -1.15}]}]}